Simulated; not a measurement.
{"formula": "FeGaGe", "space_group": "Fddd", "property": "relaxed structure and formation energy", "method": {"name": "r²SCAN", "program": "dft", "known_error": "On magnetic metals in our tests, it missed measured formation enthalpies by 0.08 eV per atom and volumes by 2% on average. Its competing phases and elements may have used any of our builds. Put on one zero, their energies agreed within 0.13 meV per atom in nine of ten, but about one magnetic run in fifty ended in another state."}, "notes": ["A learned potential took the relaxation's first steps, and DFT finished it. No distortion of lower symmetry was looked for, except any that an order of spins or orbitals brings, so the crystal may be unstable against one.", "The hull is built from a list of measured and predicted phases of these elements, in the same method. Most of those were relaxed by a learned potential and then loosely by DFT, which in a few left the potential's cell as it was.", "In our tests the cohesive energies of 22 transition metals missed by 0.4 eV per atom on average, and a compound carries its elements' errors in proportion.", "The states at the Fermi level are averaged over about 0.1 eV.", "The formation energy is relative to ferromagnetic bcc Fe, α-Ga and diamond Ge.", "Our list of phases has no other structure of this formula, so none was compared.", "The relaxed crystal is itself among the listed phases, one from the Materials Project.", "r²SCAN puts the magnetic metals Cr, Fe and Co too low in energy beside many of their compounds, so one that has been made can seem unstable, most of all where that element is among its competing phases. In our tests, the formation energies of CoSb, Co₂P, Zr₂Co, HfCo₂, FeGe, FeSi and Cr₃Si lay about 0.1 to 0.2 eV per atom above measured ones, but those of Pt's alloys with Cr or Fe (CrPt₃, FePt, FePt₃ and Fe₃Pt) lay about as far below.", "r²SCAN can give a metal moments that are too large, or that the real one lacks, and can choose the wrong order."], "values": {"formation_energy_eV_per_atom": 0.03, "energy_above_hull_meV_per_atom": 107, "cohesive_energy_eV_per_atom": 3.76, "band_gap_eV": 0.0, "states_at_fermi_level_per_eV_per_atom": 0.47, "unenhanced_sommerfeld_coefficient_mJ_per_K2_per_mol_of_atoms": 1.12, "density_g_per_cm3": 7.53, "volume_Å3_per_atom": 14.58, "magnetic_order": "ferromagnetic", "kind_of_order_is_decided_in_this_method": true, "net_moment_μB_per_formula_unit": 1.94, "dimensions_of_bonding": 3, "is_polar": false, "nearest_neighbours_Å": {"Fe–Ge": 2.45, "Fe–Ga": 2.56}, "neighbours": {"Fe": "4 Ge (2 at 2.45 and 2 at 2.49 Å), 2 Fe at 2.50 Å and 4 Ga (2 at 2.56 and 2 at 2.60 Å)", "Ga": "4 Fe (2 at 2.56 and 2 at 2.60 Å), 3 Ga (2 at 2.76 and 1 at 2.85 Å) and 8 Ge (2 at 2.97 and 6 at 3.23 Å)", "Ge": "4 Fe (2 at 2.45 and 2 at 2.49 Å), 3 Ge (1 at 2.85 and 2 at 2.92 Å) and 8 Ga (2 at 2.97 and 6 at 3.23 Å)"}, "lowest_mixture_of_other_formulas": [{"formula": "Fe3Ga4", "space_group": "C2/m", "share_of_atoms": 0.518, "formation_energy_eV_per_atom": -0.113, "structure_is_from": "the Materials Project"}, {"formula": "Ge", "share_of_atoms": 0.333}, {"formula": "Fe3Ga", "space_group": "Pm-3m", "share_of_atoms": 0.148, "formation_energy_eV_per_atom": -0.126, "structure_is_from": "the Materials Project"}], "energy_above_that_mixture_meV_per_atom": 107}, "structure": {"origin_choice": 2, "cell": {"a": 5.052, "b": 8.643, "c": 16.025}, "sites": [["Fe", "16g", 0.125, 0.125, 0.2527], ["Ga", "16g", 0.125, 0.125, 0.5361], ["Ge", "16f", 0.125, 0.2899, 0.125]], "relaxed_in": "r²SCAN", "before_relaxation": {"source": "a calculated one from the Materials Project", "space_group": "Fddd", "origin_choice": 2, "cell": {"a": 5.079, "b": 8.695, "c": 15.971}, "sites": [["Fe", "16g", 0.125, 0.125, 0.2532], ["Ga", "16g", 0.125, 0.125, 0.5397], ["Ge", "16f", 0.125, 0.2873, 0.125]]}}, "run_times": {"relaxation_and_ground_state": ["The learned potential PET-OMat, first guess at the structure, which DFT may not use (12 atoms): 7 s on 4 vCPUs (Intel Xeon).", "r²SCAN single point, 17 runs: from 9 s (12 atoms, 75 k-points, spin-polarised) to 2.9 min (12 atoms, 480 k-points, spin-polarised) on 4 vCPUs, summing to 14 min.", "r²SCAN single point, 4 runs (24 atoms, spin-polarised): from 22 s (144 k-points, light settings) to 75 s (240 k-points) on 16 vCPUs, summing to 3.0 min.", "r²SCAN single point, 2 runs (24 atoms, spin-polarised, light settings): 3 s (144 k-points) and 4 s (192 k-points) on one H100 GPU.", "r²SCAN relaxation, 5 runs (spin-polarised): from 16 s (12 atoms, 240 k-points, 6 steps) to 74 s (24 atoms, 120 k-points, 7 steps) on 16 vCPUs, summing to 2.9 min.", "r²SCAN relaxation (24 atoms, 120 k-points, spin-polarised, 9 steps): 6 s on one H100 GPU.", "r²SCAN single point with band energies (12 atoms, 480 k-points, bands at 215 k-points, spin-polarised): 28 s on 16 vCPUs (Intel Xeon Platinum 8488C).", "Together these used 2.6 vCPU-hours and 13 s of an H100."]}}